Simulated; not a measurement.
{"formula": "CsBaPaS4", "space_group": "I4mm", "property": "electric field gradients and quadrupole couplings", "method": {"name": "r²SCAN+rVV10", "program": "dft", "known_error": "In our tests on 74 crystals, 83 quadrupole couplings of various elements lay typically 10% from the measured ones, and within 25% four times in five, though small ones can be far off."}, "notes": ["The gradients are for atoms at rest. Vzz is the tensor's principal value of largest size. A coupling is the size of eQVzz/h, for the isotope's tabulated quadrupole moment Q (Stone, IAEA, INDC(NDS)-0833, 2021). A site's number counts its element's sites in the structure's order. The gradients are calculated with harder PAW data than usual, which can change the gradients at elements other than Pa by about a tenth.", "Spin–orbit coupling is left out, which can move the gradients at and beside Pa. In our tests it moved some heavy elements' by next to nothing, and Bi's in Bi₂Se₃ by over half.", "The remaining notes are on the crystal's structure and ground state.", "Few compounds of Pa have been made, so a missing competing phase is likelier than usual.", "The gap in r²SCAN+rVV10 is typically 20 to 30% too narrow, by our tests.", "With spin–orbit coupling a gap in r²SCAN+rVV10 is usually too narrow, so it needn't be nearer the real one than the gap without."], "values": {"sites": {"Cs": {"Vzz_1e21_V_per_m2": -1.41, "asymmetry": 0.0, "isotope": "133Cs", "quadrupole_coupling_size_MHz": 0.117, "highest_NQR_line_MHz": 0.025}, "Ba": {"Vzz_1e21_V_per_m2": -5.01, "asymmetry": 0.0, "isotope": "137Ba", "quadrupole_coupling_size_MHz": 28.6, "highest_NQR_line_MHz": 14.3}, "Pa": {"Vzz_1e21_V_per_m2": -18.0, "asymmetry": 0.0, "Vzz_axis": "along c (towards a neighbouring S)"}, "S1": {"Vzz_1e21_V_per_m2": -1.52, "asymmetry": 0.0, "isotope": "33S", "quadrupole_coupling_size_MHz": 2.56, "highest_NQR_line_MHz": 1.28}, "S2": {"Vzz_1e21_V_per_m2": -3.57, "asymmetry": 0.0, "isotope": "33S", "quadrupole_coupling_size_MHz": 5.99, "highest_NQR_line_MHz": 2.99}, "S3": {"Vzz_1e21_V_per_m2": 2.54, "asymmetry": 0.09, "isotope": "33S", "quadrupole_coupling_size_MHz": 4.27, "highest_NQR_line_MHz": 2.14}}}, "structure": {"cell": {"a": 5.251, "c": 16.249}, "sites": [["Cs", "2a", 0, 0, 0], ["Ba", "2a", 0, 0, 0.2854], ["Pa", "2a", 0, 0, 0.6406], ["S", "2a", 0, 0, 0.4828], ["S", "2a", 0, 0, 0.7995], ["S", "4b", 0, 0.5, 0.1535]], "relaxed_in": "r²SCAN+rVV10", "starting_structure": "a calculated one from the Alexandria database"}, "ground_state": {"method": "r²SCAN+rVV10", "program": "dft", "energy_above_hull_meV_per_atom": 32, "magnetic_order": "none"}, "run_times": {"this_property": ["r²SCAN+rVV10 single point with electric field gradients (7 atoms, 200 k-points, 800 eV cutoff): 2.5 min on 4 vCPUs (Intel Xeon)."]}}